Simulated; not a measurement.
{"material": "CoAl on AlAs(110)", "family": "semiconductors under one contact", "design": {"semiconductor": "AlAs", "face": "(110)", "contact": "CoAl"}, "name": "CoAl on AlAs(110)", "semiconductor": "AlAs", "semiconductor_face": "(110)", "contact": "CoAl", "contact_structure": "CsCl type", "contact_space_group": "Pm-3m", "spin": "none, so any magnetic order is left out", "terminating_element": null, "segregated_element": null, "method": "Periodic cells of alternating semiconductor and contact, each with two interfaces and its own orientation of the contact, which takes the strain. The learned potential PET-MAD chose each cell's endings and arrangement. Our DFT code then relaxed all but the semiconductor's middle in r²SCAN (PAW, 480 eV). A barrier joins r²SCAN's Fermi level to the bulk's HSE06 band edges through the electrostatic potential in that middle, with spin–orbit coupling in the valence edge. It and the interface energy are means of the cell's two interfaces. The interface energy is against the bulk semiconductor and the strained contact, whose strain energy is the learned potential's, at the chemical potentials given, which are in the middle of any range that is left free, and against the pure element for any added atoms. That with no reservoir has each cell at the potentials that favour it least, of those that the two crystals allow. A relaxation has settled once its forces are under 0.12 eV/Å and the next step promises under 0.03 eV, or once they are under 0.35 eV/Å and two steps have gained under 0.03 eV.", "check_against_measurements": {"summary": "The calculated electron barriers were compared with 84 published values, for cleanly laid metals and a few silicides on 16 semiconductors, and their difference between two semiconductors under one contact was 0.42 eV off (root mean square), or 0.38 eV without two partly finished cases. Diamond, SiC, GaN and ZnO were then set aside, as their barriers had been 0.6 to 1.2 eV off in separate checks of changing the contact, and on the other eleven it was 0.30 eV off, against 0.58 eV for predicting none, with barriers that were 0.16 eV too low on average, and nearly 0.4 eV on ZnS, ZnTe and CdTe. The difference between two contacts on one III–V crystal was worse than predicting none, and so was that between two nitrides or other such compounds on Si or Ge. On Ge, counting a later comparison, six of the seven contacts that were calculated under 0.35 eV measure 0.49 to 0.60. The ordered alloys, InAs, GaSb, AlSb, AlP, BP, BAs, BeTe, CdSe, the polar faces of CdS, compound contacts on any of these but Si and Ge, hole barriers, interface energies and the effect of changing the face are unchecked.", "properties": {"electron barrier": {"bar": "missed, with an error in a change of 0.42 eV, against a bar of 0.40 and 1.50 for predicting no change, once two partly finished cases are counted", "least_change_taken_as_resolved": "0.45 eV"}}, "failed": {"a barrier's change between two contacts on one III–V crystal": "an error in a change of 0.22 eV, against a bar of 0.40 and 0.17 for predicting no change", "a barrier's change between two nitrides or other such compounds on Si or Ge": "an error in a change of 0.36 eV, against a bar of 0.40 and 0.26 for predicting no change"}}, "notes": ["arsenic's chemical potential is against its layers as r²SCAN relaxed them, which lie much further apart than in grey arsenic", "every interface is clean and at 0 K; the search lets the outer 3 to 4 Å of each crystal mix, which for a reactive metal can take up most or all of the contact, as that may be only 11 Å thick", "the search is short and can miss the lowest arrangement, and the barriers have no image lowering or band bending", "the k-mesh is shifted to leave out the zone's centre, so states at a band's very edge aren't sampled; a negative barrier means that the Fermi level lies in the band, and its size is rough", "VASP supplied the band edges' small steps from the k-mesh to the true extrema, and the spin–orbit shift"], "electron_barrier_eV": 0.59, "hole_barrier_eV": 1.41, "hse06_band_gap_eV": 1.99, "interface_energy_J_per_m2": 1.55, "interface_energy_with_no_reservoir_J_per_m2": 1.55, "values_are": "means over the cells", "cells_without_a_result": 0, "barrier_standard_error_eV": 0.1, "barrier_standard_error_is": "from the 0.14 eV by which such a contact's cells usually scatter", "chemical_potentials_against_the_elements_eV": {"Al": -0.54, "As": -0.71, "Co": -0.54}, "cells": [{"contact_face": "(110)", "contact_strains_percent": [0.5, 0.5], "area_angstrom2": 45.6, "formula": "Al54As26Co28", "electron_barrier_eV": 0.5, "hole_barrier_eV": 1.49, "interface_energy_J_per_m2": 1.46, "rough_electron_barriers_at_the_semiconductors_upper_and_lower_faces_from_the_field_in_its_middle_eV": [0.57, 0.43], "k_mesh": [4, 4, 1], "largest_force_eV_per_angstrom": 0.026, "relaxation_settled": true, "thickest_mixed_layer_angstrom": 0.0, "contact_atoms": 56, "contact_atoms_over_3.6_angstrom_from_the_semiconductors": 40, "structure_from_the_learned_potential": {"lattice_angstrom": [[4.014, 5.676, 0.0], [-4.014, 5.676, 0.0], [1.265, 0.027, 39.46]], "species": ["Al", "Al", "Al", "Co", "Co", "Co", "Al", "Co", "Al", "Co", "Al", "Co", "Al", "Co", "Al", "Co", "As", "Al", "As", "Al", "Al", "As", "As", "Al", "Al", "Al", "As", "As", "Al", "As", "Al", "As", "Al", "As", "Al", "As", "Al", "As", "Al", "As", "Al", "As", "Al", "As", "Al", "As", "Al", "As", "Al", "As", "Al", "As", "Al", "As", "Al", "As", "As", "As", "Al", "Al", "Al", "Al", "As", "As", "Al", "Al", "As", "As", "Co", "Co", "Co", "Co", "Al", "Al", "Al", "Al", "Co", "Co", "Al", "Al", "Co", "Co", "Al", "Al", "Al", "Al", "Al", "Al", "Co", "Co", "Co", "Co", "Al", "Al", "Al", "Al", "Co", "Co", "Co", "Co", "Al", "Al", "Al", "Al", "Co", "Co", "Co", "Co"], "cartesian_positions_angstrom": [[-0.521, 10.319, -15.817], [-0.518, 7.469, -15.809], [-0.519, 1.802, -15.805], [1.488, 3.223, -15.809], [1.485, 6.054, -15.806], [-2.526, 6.049, -15.806], [-0.525, 4.635, -15.792], [1.49, 8.899, -15.796], [-2.503, 7.473, -13.852], [-0.495, 8.911, -13.822], [1.502, 7.469, -13.828], [3.518, 6.056, -13.789], [1.474, 4.643, -13.805], [-0.509, 6.056, -13.748], [-2.556, 4.643, -13.761], [-0.481, 3.194, -13.742], [-0.881, 10.318, -11.871], [-0.468, 7.649, -11.843], [-0.776, 4.56, -11.863], [-0.368, 1.714, -11.777], [-2.971, 4.678, -10.362], [1.644, 7.544, -10.251], [-2.221, 7.144, -10.121], [0.067, 5.682, -9.872], [-2.003, 8.501, -8.055], [1.899, 8.53, -7.971], [-0.029, 9.998, -8.088], [-0.028, 4.208, -7.968], [0.0, 0.0, -6.021], [-2.007, 7.095, -6.021], [0.0, 5.676, -6.021], [2.007, 7.095, -6.021], [2.007, 2.838, -4.014], [0.0, 9.934, -4.014], [2.007, 8.514, -4.014], [0.0, 4.257, -4.014], [0.0, 0.0, -2.007], [-2.007, 7.095, -2.007], [0.0, 5.676, -2.007], [2.007, 7.095, -2.007], [-2.007, 8.514, 0.0], [0.0, 9.934, 0.0], [-2.007, 2.838, 0.0], [0.0, 4.257, 0.0], [0.0, 0.0, 2.007], [-2.007, 7.095, 2.007], [0.0, 5.676, 2.007], [2.007, 7.095, 2.007], [2.007, 2.838, 4.014], [0.0, 9.934, 4.014], [-2.007, 2.838, 4.014], [0.0, 4.257, 4.014], [0.0, 0.0, 6.021], [-2.007, 7.095, 6.021], [0.0, 5.676, 6.021], [2.007, 7.095, 6.021], [0.046, 4.278, 8.036], [0.046, 9.954, 8.036], [2.096, 8.511, 8.005], [-1.918, 8.511, 8.005], [3.093, 5.039, 10.202], [-0.92, 5.039, 10.202], [2.57, 7.425, 10.166], [-1.444, 7.425, 10.166], [0.624, 1.867, 11.663], [0.624, 7.544, 11.663], [-3.018, 4.628, 11.724], [0.996, 4.628, 11.724], [-3.293, 6.08, 13.648], [0.721, 6.08, 13.648], [0.717, 8.926, 13.662], [0.717, 3.25, 13.662], [-1.26, 4.668, 13.71], [2.754, 4.668, 13.71], [2.727, 7.501, 13.708], [-1.287, 7.501, 13.708], [-1.266, 3.245, 15.695], [-1.266, 8.921, 15.695], [0.739, 7.502, 15.686], [0.739, 1.826, 15.686], [-1.265, 6.084, 15.696], [2.748, 6.084, 15.696], [0.742, 10.343, 15.692], [0.742, 4.667, 15.692], [2.749, 4.665, 17.682], [2.749, 7.503, 17.682], [-1.265, 4.665, 17.682], [-1.265, 7.503, 17.682], [0.743, 6.084, 17.687], [0.743, 8.922, 17.687], [-3.271, 6.084, 17.687], [0.743, 3.246, 17.687], [0.742, 4.665, 19.674], [0.743, 7.502, 19.674], [0.743, 10.341, 19.672], [0.742, 1.828, 19.674], [-1.264, 6.084, 19.675], [-1.264, 8.922, 19.674], [2.75, 6.084, 19.675], [-1.264, 3.246, 19.675], [-1.262, 4.663, 21.667], [-1.264, 7.502, 21.667], [2.748, 4.665, 21.664], [2.75, 7.505, 21.669], [-3.271, 6.084, 21.659], [0.744, 3.247, 21.664], [0.743, 6.082, 21.663], [0.743, 8.922, 21.658]]}, "structure_relaxed_in_r2scan": {"lattice_angstrom": [[4.014, 5.676, 0.0], [-4.014, 5.676, 0.0], [1.275, 0.029, 39.446]], "species": ["Al", "Al", "Al", "Co", "Co", "Co", "Al", "Co", "Al", "Co", "Al", "Co", "Al", "Co", "Al", "Co", "As", "Al", "As", "Al", "Al", "As", "As", "Al", "Al", "Al", "As", "As", "Al", "As", "Al", "As", "Al", "As", "Al", "As", "Al", "As", "Al", "As", "Al", "As", "Al", "As", "Al", "As", "Al", "As", "Al", "As", "Al", "As", "Al", "As", "Al", "As", "As", "As", "Al", "Al", "Al", "Al", "As", "As", "Al", "Al", "As", "As", "Co", "Co", "Co", "Co", "Al", "Al", "Al", "Al", "Co", "Co", "Al", "Al", "Co", "Co", "Al", "Al", "Al", "Al", "Al", "Al", "Co", "Co", "Co", "Co", "Al", "Al", "Al", "Al", "Co", "Co", "Co", "Co", "Al", "Al", "Al", "Al", "Co", "Co", "Co", "Co"], "cartesian_positions_angstrom": [[-0.531, 10.32, -15.8], [-0.526, 7.474, -15.784], [-0.526, 1.8, -15.783], [1.476, 3.226, -15.799], [1.474, 6.054, -15.796], [-2.532, 6.048, -15.802], [-0.534, 4.636, -15.777], [1.482, 8.901, -15.794], [-2.512, 7.469, -13.846], [-0.514, 8.916, -13.8], [1.493, 7.474, -13.825], [3.505, 6.057, -13.771], [1.463, 4.645, -13.803], [-0.52, 6.052, -13.734], [-2.566, 4.644, -13.784], [-0.489, 3.202, -13.734], [-0.944, 10.328, -11.833], [-0.444, 7.654, -11.839], [-0.802, 4.548, -11.863], [-0.376, 1.718, -11.784], [-2.986, 4.671, -10.38], [1.676, 7.541, -10.23], [-2.186, 7.121, -10.104], [0.085, 5.672, -9.904], [-1.99, 8.494, -8.064], [1.917, 8.543, -7.975], [-0.023, 9.998, -8.076], [-0.007, 4.215, -7.975], [0.0, 0.0, -6.021], [-2.007, 7.095, -6.021], [0.0, 5.676, -6.021], [2.007, 7.095, -6.021], [2.007, 2.838, -4.014], [0.0, 9.934, -4.014], [2.007, 8.514, -4.014], [0.0, 4.257, -4.014], [0.0, 0.0, -2.007], [-2.007, 7.095, -2.007], [0.0, 5.676, -2.007], [2.007, 7.095, -2.007], [-2.007, 8.514, 0.0], [0.0, 9.934, 0.0], [-2.007, 2.838, 0.0], [0.0, 4.257, 0.0], [0.0, 0.0, 2.007], [-2.007, 7.095, 2.007], [0.0, 5.676, 2.007], [2.007, 7.095, 2.007], [2.007, 2.838, 4.014], [0.0, 9.934, 4.014], [-2.007, 2.838, 4.014], [0.0, 4.257, 4.014], [0.0, 0.0, 6.021], [-2.007, 7.095, 6.021], [0.0, 5.676, 6.021], [2.007, 7.095, 6.021], [0.046, 4.278, 8.031], [0.046, 9.954, 8.031], [2.096, 8.506, 8.013], [-1.918, 8.506, 8.013], [3.105, 5.026, 10.218], [-0.909, 5.025, 10.218], [2.551, 7.408, 10.16], [-1.463, 7.408, 10.16], [0.608, 1.88, 11.668], [0.608, 7.557, 11.668], [-2.997, 4.632, 11.725], [1.017, 4.633, 11.725], [-3.294, 6.076, 13.635], [0.719, 6.075, 13.635], [0.719, 8.936, 13.653], [0.719, 3.259, 13.653], [-1.258, 4.67, 13.718], [2.757, 4.669, 13.718], [2.728, 7.504, 13.713], [-1.286, 7.504, 13.713], [-1.261, 3.249, 15.691], [-1.261, 8.925, 15.691], [0.743, 7.504, 15.668], [0.743, 1.828, 15.668], [-1.26, 6.085, 15.691], [2.753, 6.085, 15.691], [0.748, 10.344, 15.682], [0.748, 4.668, 15.683], [2.753, 4.667, 17.674], [2.752, 7.505, 17.671], [-1.261, 4.667, 17.674], [-1.261, 7.505, 17.671], [0.746, 6.087, 17.679], [0.746, 8.923, 17.68], [-3.268, 6.088, 17.679], [0.745, 3.246, 17.679], [0.747, 4.667, 19.67], [0.746, 7.504, 19.669], [0.746, 10.343, 19.668], [0.747, 1.83, 19.67], [-1.26, 6.085, 19.669], [-1.261, 8.924, 19.669], [2.754, 6.086, 19.67], [-1.26, 3.248, 19.67], [-1.259, 4.665, 21.665], [-1.26, 7.504, 21.669], [2.752, 4.668, 21.665], [2.754, 7.506, 21.671], [-3.267, 6.086, 21.655], [0.747, 3.247, 21.661], [0.748, 6.087, 21.66], [0.745, 8.923, 21.655]]}}, {"contact_face": "(110)", "contact_strains_percent": [0.5, 0.5], "area_angstrom2": 68.4, "formula": "Al87As45Co42", "electron_barrier_eV": 0.67, "hole_barrier_eV": 1.32, "interface_energy_J_per_m2": 1.64, "k_mesh": [4, 4, 1], "largest_force_eV_per_angstrom": 0.025, "relaxation_settled": true, "thickest_mixed_layer_angstrom": 0.0, "contact_atoms": 84, "contact_atoms_over_3.6_angstrom_from_the_semiconductors": 60, "structure_from_the_learned_potential": {"lattice_angstrom": [[4.014, 5.676, 0.0], [-8.028, 5.676, 0.0], [-2.696, 1.883, 44.262]], "species": ["Co", "Al", "Co", "Co", "Co", "Co", "Al", "Co", "Al", "Al", "Al", "Al", "Co", "Al", "Al", "Co", "Al", "Al", "Co", "Al", "Co", "Co", "Al", "Co", "Al", "As", "Al", "As", "As", "Al", "Al", "As", "Al", "As", "Al", "As", "As", "As", "As", "Al", "Al", "Al", "Al", "Al", "Al", "As", "As", "As", "Al", "As", "Al", "As", "Al", "As", "Al", "As", "Al", "As", "Al", "As", "Al", "As", "Al", "As", "Al", "As", "Al", "As", "Al", "As", "Al", "As", "Al", "As", "Al", "As", "Al", "As", "Al", "As", "Al", "As", "Al", "As", "Al", "As", "Al", "As", "Al", "As", "As", "As", "As", "Al", "Al", "Al", "Al", "Al", "Al", "As", "As", "As", "As", "Al", "As", "Al", "As", "Al", "Al", "As", "As", "Al", "As", "Al", "Co", "Al", "Co", "Co", "Al", "Co", "Al", "Al", "Co", "Al", "Al", "Co", "Al", "Al", "Al", "Al", "Co", "Al", "Co", "Co", "Co", "Co", "Al", "Co", "Al", "Al", "Al", "Al", "Al", "Al", "Co", "Co", "Co", "Co", "Co", "Co", "Al", "Al", "Al", "Al", "Al", "Al", "Co", "Co", "Co", "Co", "Co", "Co", "Al", "Al", "Al", "Al", "Al", "Al", "Co", "Co", "Co", "Co", "Co", "Co"], "cartesian_positions_angstrom": [[3.032, 6.329, -18.216], [-2.95, 10.61, -18.167], [-3.619, 8.236, -18.161], [-2.331, 4.427, -18.156], [-6.309, 7.29, -18.163], [0.357, 5.372, -18.15], [2.36, 3.952, -18.144], [-0.985, 9.181, -18.136], [1.007, 7.736, -18.124], [-1.643, 6.807, -18.116], [-0.304, 3.018, -18.121], [-4.321, 5.872, -18.116], [-4.246, 10.15, -16.29], [0.308, 1.175, -16.265], [1.775, 5.802, -16.212], [-1.734, 2.518, -16.177], [-1.024, 4.802, -16.176], [-4.891, 7.853, -16.152], [-2.965, 6.306, -16.138], [-3.676, 3.927, -16.13], [-0.361, 7.188, -16.107], [-5.636, 5.457, -16.066], [-2.31, 8.769, -16.023], [1.042, 3.514, -16.032], [-4.158, 5.729, -14.156], [-1.813, 6.992, -14.112], [-4.136, 10.965, -14.138], [-6.313, 7.222, -14.108], [2.147, 7.217, -14.031], [0.315, 5.53, -14.012], [-1.971, 8.491, -12.104], [-4.034, 4.325, -12.123], [-2.015, 2.92, -12.027], [-4.005, 9.842, -12.005], [-6.035, 8.488, -11.952], [0.034, 4.253, -11.968], [-1.992, 7.098, -10.071], [2.013, 7.122, -10.054], [-6.024, 7.04, -10.009], [-3.996, 5.669, -10.046], [-4.033, 11.339, -10.031], [0.017, 5.703, -9.99], [-2.005, 8.513, -8.036], [-6.023, 8.51, -8.016], [-1.998, 2.842, -8.017], [-4.007, 4.254, -8.044], [-4.02, 9.925, -8.033], [0.007, 4.257, -8.019], [-4.014, 5.676, -6.021], [-2.007, 7.095, -6.021], [-8.028, 5.676, -6.021], [-6.021, 7.095, -6.021], [0.0, 5.676, -6.021], [-2.007, 1.419, -6.021], [-2.007, 8.514, -4.014], [-4.014, 4.257, -4.014], [-6.021, 8.514, -4.014], [-4.014, 9.934, -4.014], [-2.007, 2.838, -4.014], [0.0, 4.257, -4.014], [-4.014, 5.676, -2.007], [-2.007, 7.095, -2.007], [0.0, 0.0, -2.007], [-6.021, 7.095, -2.007], [0.0, 5.676, -2.007], [-2.007, 1.419, -2.007], [-2.007, 8.514, 0.0], [-4.014, 4.257, 0.0], [-6.021, 8.514, 0.0], [-4.014, 9.934, 0.0], [-2.007, 2.838, 0.0], [0.0, 4.257, 0.0], [-4.014, 5.676, 2.007], [-2.007, 7.095, 2.007], [-8.028, 5.676, 2.007], [-6.021, 7.095, 2.007], [0.0, 5.676, 2.007], [-2.007, 1.419, 2.007], [-2.007, 8.514, 4.014], [-4.014, 4.257, 4.014], [2.007, 2.838, 4.014], [-4.014, 9.934, 4.014], [-2.007, 2.838, 4.014], [0.0, 4.257, 4.014], [-4.014, 5.676, 6.021], [-2.007, 7.095, 6.021], [-8.028, 5.676, 6.021], [-6.021, 7.095, 6.021], [0.0, 5.676, 6.021], [-2.007, 1.419, 6.021], [-4.011, 9.931, 8.018], [-4.024, 4.248, 8.032], [0.002, 4.252, 8.043], [-6.017, 8.517, 8.018], [-2.014, 8.509, 8.017], [-2.01, 2.835, 8.036], [-4.004, 11.375, 9.991], [-4.041, 5.661, 10.031], [0.007, 5.666, 10.045], [-2.019, 7.039, 10.009], [-6.023, 7.119, 10.053], [2.013, 7.093, 10.069], [-3.992, 9.928, 11.972], [-2.032, 8.488, 11.952], [-4.016, 4.163, 12.005], [-6.039, 8.592, 12.025], [-0.032, 4.32, 12.122], [-1.983, 2.811, 12.099], [-3.718, 11.227, 14.005], [-5.884, 7.214, 14.028], [-2.317, 7.221, 14.11], [-4.149, 5.284, 14.138], [2.176, 6.995, 14.115], [-0.164, 5.724, 14.154], [-2.987, 9.177, 16.034], [-2.329, 3.088, 16.025], [-1.641, 5.452, 16.067], [-0.379, 1.501, 16.105], [0.321, 3.921, 16.13], [1.03, 6.297, 16.14], [-0.893, 7.844, 16.156], [2.976, 4.793, 16.174], [-5.766, 8.187, 16.179], [-6.273, 5.793, 16.209], [-3.726, 6.843, 16.267], [-4.264, 4.469, 16.289], [-0.326, 5.865, 18.117], [2.353, 6.799, 18.118], [-4.337, 8.686, 18.123], [0.988, 2.052, 18.126], [-1.003, 3.496, 18.136], [-1.673, 9.621, 18.146], [-3.676, 11.041, 18.153], [-2.315, 7.282, 18.166], [1.665, 4.421, 18.157], [0.377, 8.228, 18.164], [-2.968, 4.927, 18.168], [-5.016, 6.321, 18.217], [-2.326, 3.016, 20.138], [-6.353, 5.847, 20.152], [-0.982, 7.75, 20.14], [0.341, 3.958, 20.132], [3.015, 4.898, 20.135], [-3.666, 6.805, 20.152], [1.018, 6.323, 20.135], [-3.002, 9.163, 20.144], [-1.654, 5.386, 20.145], [-0.327, 1.591, 20.132], [-5.682, 8.214, 20.143], [-4.335, 4.436, 20.156], [2.353, 6.798, 22.126], [-1.665, 9.635, 22.136], [-0.321, 5.853, 22.129], [1.015, 2.069, 22.13], [-4.342, 8.688, 22.135], [-3.0, 4.907, 22.134], [1.683, 4.433, 22.13], [-2.332, 7.272, 22.134], [-0.989, 3.489, 22.128], [-3.672, 11.054, 22.134], [-5.009, 6.324, 22.138], [0.347, 8.218, 22.129], [3.022, 4.906, 24.124], [-1.001, 7.74, 24.113], [0.356, 3.964, 24.123], [-6.352, 5.849, 24.13], [-3.676, 6.79, 24.129], [-2.326, 3.021, 24.111], [-5.673, 8.214, 24.128], [-1.663, 5.38, 24.122], [-0.317, 1.601, 24.118], [-3.005, 9.158, 24.132], [-4.345, 4.43, 24.122], [1.017, 6.329, 24.108]]}, "structure_relaxed_in_r2scan": {"lattice_angstrom": [[4.014, 5.676, 0.0], [-8.028, 5.676, 0.0], [-2.69, 1.894, 44.249]], "species": ["Co", "Al", "Co", "Co", "Co", "Co", "Al", "Co", "Al", "Al", "Al", "Al", "Co", "Al", "Al", "Co", "Al", "Al", "Co", "Al", "Co", "Co", "Al", "Co", "Al", "As", "Al", "As", "As", "Al", "Al", "As", "Al", "As", "Al", "As", "As", "As", "As", "Al", "Al", "Al", "Al", "Al", "Al", "As", "As", "As", "Al", "As", "Al", "As", "Al", "As", "Al", "As", "Al", "As", "Al", "As", "Al", "As", "Al", "As", "Al", "As", "Al", "As", "Al", "As", "Al", "As", "Al", "As", "Al", "As", "Al", "As", "Al", "As", "Al", "As", "Al", "As", "Al", "As", "Al", "As", "Al", "As", "As", "As", "As", "Al", "Al", "Al", "Al", "Al", "Al", "As", "As", "As", "As", "Al", "As", "Al", "As", "Al", "Al", "As", "As", "Al", "As", "Al", "Co", "Al", "Co", "Co", "Al", "Co", "Al", "Al", "Co", "Al", "Al", "Co", "Al", "Al", "Al", "Al", "Co", "Al", "Co", "Co", "Co", "Co", "Al", "Co", "Al", "Al", "Al", "Al", "Al", "Al", "Co", "Co", "Co", "Co", "Co", "Co", "Al", "Al", "Al", "Al", "Al", "Al", "Co", "Co", "Co", "Co", "Co", "Co", "Al", "Al", "Al", "Al", "Al", "Al", "Co", "Co", "Co", "Co", "Co", "Co"], "cartesian_positions_angstrom": [[3.018, 6.312, -18.218], [-2.962, 10.595, -18.167], [-3.628, 8.226, -18.165], [-2.337, 4.401, -18.144], [-6.313, 7.274, -18.153], [0.348, 5.342, -18.148], [2.363, 3.939, -18.132], [-1.002, 9.166, -18.124], [0.996, 7.714, -18.112], [-1.66, 6.785, -18.115], [-0.322, 2.995, -18.107], [-4.317, 5.856, -18.108], [-4.247, 10.148, -16.277], [0.294, 1.153, -16.279], [1.757, 5.785, -16.207], [-1.747, 2.487, -16.156], [-1.016, 4.768, -16.164], [-4.888, 7.831, -16.167], [-2.962, 6.277, -16.13], [-3.678, 3.895, -16.124], [-0.376, 7.142, -16.132], [-5.648, 5.428, -16.102], [-2.324, 8.754, -16.027], [1.054, 3.476, -16.054], [-4.179, 5.75, -14.173], [-1.841, 7.024, -14.115], [-4.097, 10.976, -14.129], [-6.299, 7.266, -14.11], [2.199, 7.164, -13.971], [0.259, 5.642, -13.971], [-1.979, 8.511, -12.113], [-4.041, 4.339, -12.125], [-2.019, 2.93, -12.036], [-4.007, 9.854, -11.982], [-6.036, 8.498, -11.96], [0.032, 4.267, -11.968], [-1.993, 7.107, -10.075], [2.011, 7.138, -10.047], [-6.024, 7.055, -10.003], [-3.999, 5.676, -10.054], [-4.035, 11.352, -10.031], [0.018, 5.71, -10.002], [-2.005, 8.512, -8.046], [-6.023, 8.514, -8.02], [-2.0, 2.844, -8.022], [-4.008, 4.26, -8.039], [-4.017, 9.932, -8.027], [0.006, 4.264, -8.018], [-4.014, 5.676, -6.021], [-2.007, 7.095, -6.021], [-8.028, 5.676, -6.021], [-6.021, 7.095, -6.021], [0.0, 5.676, -6.021], [-2.007, 1.419, -6.021], [-2.007, 8.514, -4.014], [-4.014, 4.257, -4.014], [-6.021, 8.514, -4.014], [-4.014, 9.934, -4.014], [-2.007, 2.838, -4.014], [0.0, 4.257, -4.014], [-4.014, 5.676, -2.007], [-2.007, 7.095, -2.007], [0.0, 0.0, -2.007], [-6.021, 7.095, -2.007], [0.0, 5.676, -2.007], [-2.007, 1.419, -2.007], [-2.007, 8.514, 0.0], [-4.014, 4.257, 0.0], [-6.021, 8.514, 0.0], [-4.014, 9.934, 0.0], [-2.007, 2.838, 0.0], [0.0, 4.257, 0.0], [-4.014, 5.676, 2.007], [-2.007, 7.095, 2.007], [-8.028, 5.676, 2.007], [-6.021, 7.095, 2.007], [0.0, 5.676, 2.007], [-2.007, 1.419, 2.007], [-2.007, 8.514, 4.014], [-4.014, 4.257, 4.014], [2.007, 2.838, 4.014], [-4.014, 9.934, 4.014], [-2.007, 2.838, 4.014], [0.0, 4.257, 4.014], [-4.014, 5.676, 6.021], [-2.007, 7.095, 6.021], [-8.028, 5.676, 6.021], [-6.021, 7.095, 6.021], [0.0, 5.676, 6.021], [-2.007, 1.419, 6.021], [-4.01, 9.942, 8.019], [-4.019, 4.258, 8.029], [0.004, 4.261, 8.041], [-6.016, 8.521, 8.023], [-2.011, 8.516, 8.02], [-2.008, 2.836, 8.047], [-4.0, 11.39, 10.002], [-4.037, 5.68, 10.033], [0.01, 5.678, 10.056], [-2.013, 7.06, 10.006], [-6.02, 7.141, 10.051], [2.016, 7.11, 10.077], [-3.989, 9.95, 11.97], [-2.028, 8.507, 11.961], [-4.01, 4.184, 11.986], [-6.038, 8.609, 12.042], [-0.034, 4.344, 12.13], [-1.984, 2.836, 12.117], [-3.762, 11.32, 13.975], [-5.835, 7.167, 13.978], [-2.296, 7.286, 14.113], [-4.097, 5.306, 14.135], [2.165, 7.025, 14.123], [-0.184, 5.754, 14.181], [-2.97, 9.152, 16.06], [-2.334, 3.078, 16.036], [-1.65, 5.428, 16.109], [-0.389, 1.466, 16.138], [0.322, 3.895, 16.131], [1.04, 6.277, 16.135], [-0.887, 7.831, 16.174], [2.986, 4.767, 16.167], [-5.773, 8.164, 16.163], [-6.283, 5.786, 16.212], [-3.734, 6.831, 16.284], [-4.258, 4.473, 16.282], [-0.317, 5.855, 18.114], [2.341, 6.786, 18.122], [-4.348, 8.671, 18.113], [0.983, 2.038, 18.118], [-1.012, 3.49, 18.133], [-1.662, 9.615, 18.138], [-3.678, 11.017, 18.154], [-2.313, 7.273, 18.158], [1.665, 4.403, 18.15], [0.373, 8.226, 18.17], [-2.975, 4.918, 18.175], [-5.023, 6.312, 18.225], [-2.328, 3.008, 20.137], [-6.357, 5.836, 20.151], [-0.982, 7.74, 20.136], [0.336, 3.949, 20.123], [3.009, 4.887, 20.131], [-3.666, 6.795, 20.148], [1.017, 6.312, 20.132], [-3.007, 9.153, 20.134], [-1.655, 5.378, 20.146], [-0.33, 1.578, 20.129], [-5.687, 8.205, 20.136], [-4.34, 4.428, 20.155], [2.35, 6.789, 22.123], [-1.667, 9.627, 22.132], [-0.323, 5.845, 22.126], [1.014, 2.06, 22.124], [-4.346, 8.679, 22.128], [-3.004, 4.898, 22.132], [1.68, 4.423, 22.123], [-2.336, 7.264, 22.129], [-0.99, 3.48, 22.125], [-3.675, 11.043, 22.13], [-5.014, 6.315, 22.134], [0.345, 8.21, 22.125], [3.021, 4.899, 24.117], [-1.005, 7.732, 24.105], [0.356, 3.957, 24.118], [-6.355, 5.839, 24.132], [-3.682, 6.78, 24.125], [-2.327, 3.013, 24.107], [-5.676, 8.203, 24.121], [-1.666, 5.371, 24.122], [-0.317, 1.593, 24.109], [-3.01, 9.147, 24.127], [-4.349, 4.422, 24.119], [1.013, 6.321, 24.101]]}}], "run_times": ["structure search with the learned potential PET-MAD, 4 runs (106 to 174 atoms): 352 to 965 s each on 16 vCPUs (AMD EPYC, Intel Xeon).", "r²SCAN relaxation in our DFT code, 2 runs (108 to 174 atoms): 56 to 281 s each on 16 vCPUs (AMD EPYC).", "r²SCAN single point in our DFT code (108 atoms): 236 s on 16 vCPUs (AMD EPYC).", "r²SCAN single point in our DFT code (174 atoms): 243 s on 16 vCPUs (AMD EPYC)."]}